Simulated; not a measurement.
{"formula": "MgCu2In2", "space_group": "Pmmn", "property": "electric field gradients and quadrupole couplings", "method": {"name": "r²SCAN", "program": "dft", "known_error": "In our tests on 74 crystals, 83 quadrupole couplings of various elements lay typically 10% from the measured ones, and within 25% four times in five, though small ones can be far off."}, "notes": ["The gradients are for atoms at rest. Vzz is the tensor's principal value of largest size. A coupling is the size of eQVzz/h, for the isotope's tabulated quadrupole moment Q (Stone, IAEA, INDC(NDS)-0833, 2021). A site's number counts its element's sites in the structure's order.", "Spin–orbit coupling is left out, which can move the gradients at and beside In. In our tests it moved some heavy elements' by next to nothing, and Bi's in Bi₂Se₃ by over half.", "At Mg, In1 and In2, a coarser mesh of k-points may change the gradient by up to a quarter, or by 0.04 × 10²¹ V/m² where it is small."], "caution": "Some of these results are doubtful; see the notes after them.", "values": {"sites": {"Mg": {"Vzz_1e21_V_per_m2": -1.01, "asymmetry": 0.76, "isotope": "25Mg", "quadrupole_coupling_size_MHz": 4.85, "highest_NQR_line_MHz": 1.34}, "Cu1": {"Vzz_1e21_V_per_m2": -0.53, "asymmetry": 0.45, "Vzz_axis": "along c (towards a neighbouring Cu)", "isotope": "63Cu", "quadrupole_coupling_size_MHz": 2.79, "highest_NQR_line_MHz": 1.44}, "Cu2": {"Vzz_1e21_V_per_m2": 0.92, "asymmetry": 0.45, "Vzz_axis": "along b", "isotope": "63Cu", "quadrupole_coupling_size_MHz": 4.9, "highest_NQR_line_MHz": 2.53}, "In1": {"Vzz_1e21_V_per_m2": -4.74, "asymmetry": 0.07, "isotope": "115In", "quadrupole_coupling_size_MHz": 88.5, "highest_NQR_line_MHz": 14.7}, "In2": {"Vzz_1e21_V_per_m2": -9.01, "asymmetry": 0.64, "isotope": "115In", "quadrupole_coupling_size_MHz": 168, "highest_NQR_line_MHz": 27.1}}}, "structure": {"origin_choice": 2, "cell": {"a": 4.436, "b": 4.454, "c": 9.293}, "sites": [["Mg", "2a", 0.25, 0.25, 0.1717], ["Cu", "2b", 0.25, 0.75, 0.0085], ["Cu", "2b", 0.25, 0.75, 0.3306], ["In", "2a", 0.25, 0.25, 0.5002], ["In", "2a", 0.25, 0.25, 0.8307]], "relaxed_in": "r²SCAN", "starting_structure": "a calculated one from the Alexandria database"}, "ground_state": {"method": "r²SCAN", "program": "dft", "energy_above_hull_meV_per_atom": 10, "magnetic_order": "none"}, "notes_on_the_results": {"notes": ["At Cu1, a coarser mesh of k-points changes the gradient by 24%.", "At Cu2, a coarser mesh of k-points changes the gradient by 18%.", "By Löwdin's projections, Cu1's d orbitals hold 9.80 electrons, and dxy + dx²−y² − (dxz + dyz)/2 − dz² is +0.01, with z along the axis of Vzz; Cu2's d orbitals hold 9.76 electrons, and dxy + dx²−y² − (dxz + dyz)/2 − dz² is −0.02, with z along the axis of Vzz. These counts move charge from anions to cations, so they compare only between sites with like neighbours, and to about 0.03 electron. A positive imbalance makes Vzz more positive, but uneven p orbitals, which aren't counted, often outweigh it.", "The remaining notes are on the crystal's structure and ground state.", "The crystal lies 10 meV per atom above another structure of this formula, one built by analogy with a form of MgPd₂In₂, in space group P-3m1."]}, "run_times": {"this_property": ["r²SCAN single point with electric field gradients, 2 runs (10 atoms): 15 s (1,000 k-points) and 26 s (2,028 k-points) on 16 vCPUs (AMD EPYC).", "r²SCAN single point (10 atoms, 486 k-points): 51 s on 4 vCPUs (AMD EPYC).", "Together these used 14 vCPU-minutes."]}}